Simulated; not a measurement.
{"formula": "Mg14NiCrO16", "space_group": "Pmmm", "property": "electric field gradients and quadrupole couplings", "method": {"name": "r²SCAN+U (U = 2.4 eV on Ni and 1 eV on Cr)", "program": "our DFT code", "known_error": "In our tests on 74 crystals, none a known magnet or with a U, 83 quadrupole couplings lay typically 10% from the measured ones, but small ones can be far off, and in four salts with nearly degenerate d orbitals Fe's Mössbauer splittings were mostly 1.6 to 3 times too large."}, "notes": ["The gradients are for atoms at rest. Vzz is the tensor's principal value of largest size. A coupling is the size of eQVzz/h, for the isotope's tabulated quadrupole moment Q (Stone, IAEA, INDC(NDS)-0833, 2021). A site's number counts its element's sites in the structure's order.", "The gradient at Ni is less sure than the known error says. In our repeats of gradients over 0.3 × 10²¹ V/m² that passed our other checks, our DFT code's and VASP's sizes differed by over a quarter at 17 of 48 sites of Ni and 12 of 44 of Ir, against 4% of all others.", "The gradients are those of the magnetic state, whose order, uneven filling of the orbitals or slight distortion can give a site a gradient or an asymmetry that the structure's symmetry forbids. Where it makes a site's atoms differ, the largest is given. An NQR line leaves out the hyperfine field of that order, which would split it.", "The remaining notes are on the crystal's structure and ground state.", "In our tests on oxides, the gap in r²SCAN with a U missed measured ones by 0.5 eV on average, and was about as often too wide as too narrow.", "r²SCAN+U can choose the wrong magnetic order, or give one to a crystal that really has none."], "caution": "The crystal's structure or ground state is in some doubt; see the notes after the results.", "structure": {"cell": {"a": 4.198, "b": 8.378, "c": 8.522}, "sites": [["Mg", "1a", 0, 0, 0], ["Mg", "1c", 0, 0, 0.5], ["Mg", "2o", 0.5, 0.2513, 0], ["Mg", "2p", 0.5, 0.2497, 0.5], ["Mg", "2s", 0.5, 0, 0.2494], ["Mg", "2t", 0.5, 0.5, 0.2446], ["Mg", "4u", 0, 0.2517, 0.2466], ["Ni", "1e", 0, 0.5, 0], ["Cr", "1g", 0, 0.5, 0.5], ["O", "1b", 0.5, 0, 0], ["O", "1d", 0.5, 0, 0.5], ["O", "1f", 0.5, 0.5, 0], ["O", "1h", 0.5, 0.5, 0.5], ["O", "2m", 0, 0.2454, 0], ["O", "2n", 0, 0.2519, 0.5], ["O", "2q", 0, 0, 0.2516], ["O", "2r", 0, 0.5, 0.2402], ["O", "4v", 0.5, 0.2505, 0.2505]], "relaxed_in": "r²SCAN+U (U = 2.4 eV on Ni and 1 eV on Cr)", "starting_structure": "a calculated one from the Materials Project"}, "values": {"sites": {"Mg1": {"Vzz_1e21_V_per_m2": 0.77, "asymmetry": 0.77, "Vzz_axis": "along c (towards a neighbouring O)", "isotope": "25Mg", "quadrupole_coupling_size_MHz": 3.71, "highest_NQR_line_MHz": 1.02}, "Mg2": {"Vzz_1e21_V_per_m2": 0.36, "asymmetry": 0.61, "Vzz_axis": "along b (towards a neighbouring O)", "isotope": "25Mg", "quadrupole_coupling_size_MHz": 1.75, "highest_NQR_line_MHz": 0.492}, "Mg3": {"Vzz_1e21_V_per_m2": 0.47, "asymmetry": 0.23, "Vzz_axis": "along c (towards a neighbouring O)", "isotope": "25Mg", "quadrupole_coupling_size_MHz": 2.25, "highest_NQR_line_MHz": 0.669}, "Mg4": {"Vzz_1e21_V_per_m2": 0.21, "asymmetry": 0.58, "Vzz_axis": "along c (towards a neighbouring O)", "isotope": "25Mg", "quadrupole_coupling_size_MHz": 1.03, "highest_NQR_line_MHz": 0.292}, "Mg5": {"Vzz_1e21_V_per_m2": 0.39, "asymmetry": 0.08, "Vzz_axis": "along c (towards a neighbouring O)", "isotope": "25Mg", "quadrupole_coupling_size_MHz": 1.9, "highest_NQR_line_MHz": 0.568}, "Mg6": {"Vzz_1e21_V_per_m2": 0.51, "asymmetry": 0.31, "Vzz_axis": "along c (towards a neighbouring O)", "isotope": "25Mg", "quadrupole_coupling_size_MHz": 2.44, "highest_NQR_line_MHz": 0.72}, "Mg7": {"Vzz_1e21_V_per_m2": 0.48, "asymmetry": 0.22, "Vzz_axis": "along c (towards a neighbouring O)", "isotope": "25Mg", "quadrupole_coupling_size_MHz": 2.29, "highest_NQR_line_MHz": 0.68}, "Ni": {"Vzz_1e21_V_per_m2": -6.87, "asymmetry": 0.27, "isotope": "61Ni", "quadrupole_coupling_size_MHz": 26.9, "highest_NQR_line_MHz": 13.6}, "Cr": {"Vzz_1e21_V_per_m2": -9.12, "asymmetry": 0.49, "isotope": "53Cr", "quadrupole_coupling_size_MHz": 33.1, "highest_NQR_line_MHz": 17.2}, "O1": {"Vzz_1e21_V_per_m2": 0.38, "asymmetry": 0.13, "isotope": "17O", "quadrupole_coupling_size_MHz": 0.234, "highest_NQR_line_MHz": 0.07}, "O2": {"Vzz_1e21_V_per_m2": -0.03, "asymmetry": 0.45, "isotope": "17O", "quadrupole_coupling_size_MHz": 0.019, "highest_NQR_line_MHz": 0.005}, "O3": {"Vzz_1e21_V_per_m2": 4.37, "asymmetry": 0.11, "isotope": "17O", "quadrupole_coupling_size_MHz": 2.7, "highest_NQR_line_MHz": 0.809}, "O4": {"Vzz_1e21_V_per_m2": 3.11, "asymmetry": 0.18, "isotope": "17O", "quadrupole_coupling_size_MHz": 1.93, "highest_NQR_line_MHz": 0.574}, "O5": {"Vzz_1e21_V_per_m2": 1.74, "asymmetry": 0.0, "isotope": "17O", "quadrupole_coupling_size_MHz": 1.08, "highest_NQR_line_MHz": 0.323}, "O6": {"Vzz_1e21_V_per_m2": 1.95, "asymmetry": 0.16, "isotope": "17O", "quadrupole_coupling_size_MHz": 1.2, "highest_NQR_line_MHz": 0.36}, "O7": {"Vzz_1e21_V_per_m2": 0.21, "asymmetry": 0.31, "isotope": "17O", "quadrupole_coupling_size_MHz": 0.13, "highest_NQR_line_MHz": 0.038}, "O8": {"Vzz_1e21_V_per_m2": 3.15, "asymmetry": 0.02, "isotope": "17O", "quadrupole_coupling_size_MHz": 1.95, "highest_NQR_line_MHz": 0.584}, "O9": {"Vzz_1e21_V_per_m2": 0.28, "asymmetry": 0.21, "isotope": "17O", "quadrupole_coupling_size_MHz": 0.176, "highest_NQR_line_MHz": 0.052}}}, "ground_state": {"method": "r²SCAN+U", "program": "our DFT code", "energy_above_hull_meV_per_atom": 56, "magnetic_order": "antiferromagnetic"}, "notes_on_the_results": {"notes": ["The remaining notes are on the crystal's structure and ground state.", "The lowest calculated mixture of competing phases rests on the fitted energy of Ni, with which that metal's compounds are usually off by 0.1 eV for each of its atoms, and seldom by over 0.3. Alloys and other metal-rich compounds of Ni are left out in r²SCAN+U, and one of them might lower the mixture.", "The electrons with a U may settle in several states, and this is the lowest that a search found in this cell."]}, "run_times": {"this_property": ["Our DFT code, r²SCAN+U single point with electric field gradients (64 atoms, 96 k-points, spin-polarised): 75 s on 16 vCPUs (AMD EPYC)."]}}